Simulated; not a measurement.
{"step": "MoOCl4* + SiCl3* → MoOCl3* + SiCl4*", "face": "Mo₅Si₃(110)", "about": "Part of a network of reactions for the thermal atomic layer deposition of Mo5Si3 on itself. The slab was cut from the crystal at rev-vdW-DF2's lattice (a = 9.661, c = 4.905 Å), and is 6.8 Å thick, with its lowest 39% of atoms held and Si outermost. In rev-vdW-DF2 it had the lowest surface energy of 18 endings of 3 low-index faces that aren't polar, each in its smallest cell, at chemical potentials midway between those of the film's equilibria with its two neighbouring solids. In rev-vdW-DF2's tests of this slab with Cl, CO and an adatom, a finer k-mesh than the energies' moved an energy of adsorption by up to 0.01 eV (0.7%), a wider cell (where the site was the same) by 0.010 eV (0.5%), and more held layers by 0.11 eV (5.8%), where the percentages are of those energies' mean size.", "method": "Plane-wave PAW DFT in our DFT code. rev-vdW-DF2 made the structures and vibrations, from starts that learned potentials proposed, and r²SCAN+rVV10, optB88-vdW and RPBE are single points on those structures. optB88-vdW is close kin to rev-vdW-DF2, so their agreement shows little, and RPBE has no dispersion, so it binds large fragments too weakly. A star marks what is adsorbed. Each fragment is alone in its cell on a clean face, where a film that grows is crowded and rough. Energies are electronic, with no zero-point energy unless they say so. The slab is Mo50Si40, with its lowest 35 atoms held, in a cell of 1.68 nm² by 22.5 Å, with a dipole correction. Its k-mesh is 2×2 shifted for structures and 3×3 shifted for energies, which are extrapolated from a Gaussian smearing of 0.2 eV. Each energy had a search for lower electronic states. rev-vdW-DF2's also tested for a magnet, and the other methods have spin only where it found one. Wavenumbers are with the slab held still, so by the reduced mass the stretch of a bond to one of its atoms is too low, by up to about half where that atom is much the lighter. Reactants and products are each at their lowest found, and apart, from runs that aren't among those timed here. For a metal complex that any cycle doses, a whole silane, H2, O2, O3 and N2O, that is only among the forms in which it lands from the gas. Atoms count as bonded within 1.22 times the sum of their covalent radii plus 0.1 Å, and hollows of different stacking aren't told apart.", "search": "The learned potential PET-MAD began 36 scans and 80 guesses with the bonds half made, and refined the lowest, which it also tried at 24 other places. Another learned potential climbed from 32 copies of the lowest tops. DFT tried 1 of the lowest paths, and a lower one may exist. Moves between sites and conformers are taken to be faster than the step. One calculator jumped between all these structures, which is the likely cause of any warning on its trajectory's energy.", "known_errors": ["Against 15 barriers of small molecules on Ru, Rh, Ir and NiAl, derived from measurements (three are those of functionals that match molecular beams, one of them RPBE), the mean absolute error was 0.41 eV (46% of the mean size) in rev-vdW-DF2, 0.50 (55%) in r²SCAN+rVV10, 0.35 (39%) in optB88-vdW and 0.16 (18%) in RPBE. On average rev-vdW-DF2 put the 7 from the gas 0.56 eV (77%) too low, the 5 splittings on the surface 0.29 eV (31%) too low and the 3 recombinations 0.28 eV (22%) too high. In rev-vdW-DF2, 29 differences between them of over 0.2 eV (0.87 on average) were 58% off, and 86% had the right sign. So rev-vdW-DF2 missed our pass mark (0.2 eV and 25%, with differences under 50% off and 85% right in sign). RPBE met it. Trends between faces are barely tested. No measured case had a halogen, a precursor or a large ligand, or was on Mo or a silicide.", "In all 26 whole reactions that were checked against tabulated enthalpies (of metal halides, carbonyls and RuO₄), all four methods put the way from the gaseous precursor to the film too far uphill, by a mean 1.6 to 1.9 eV a molecule (47% to 57% of the mean size). Their spread doesn't show this error, and how it's shared among the steps is unknown.", "A random 162 steps were searched again on PET-MAD alone, about three times as hard and from another seed. In rev-vdW-DF2 its top was over 0.1 eV lower (about 14% of a typical barrier) in 24, and that much higher in 11. Only 10 of the lower ones were converged saddles that lead to the products, and those were at most 0.5 eV lower.", "As a test of the program alone, VASP made r²SCAN+rVV10 single points on the same structures for 1099 steps of smaller fragments without spin. Its barriers differed from our DFT code's by a mean 0.004 eV (0.6% of their mean size), and by at most 0.03."], "outcome": "The top is a saddle that was converged on DFT's forces, with a negative curvature along its mode. DFT relaxations from its two sides gave the structures before and after it. Those could stop at 0.05 eV/Å, so either may be a shelf and no true minimum.", "top_above_the_reactants_eV": {"rev-vdW-DF2": 1.26, "r²SCAN+rVV10": 1.48, "optB88-vdW": 1.23, "RPBE": 1.65, "range": "0.42 eV, 30% of their mean size (0.25 eV without RPBE)"}, "reaction_energy_eV": {"rev-vdW-DF2": 0.43, "r²SCAN+rVV10": 0.34, "optB88-vdW": 0.33, "RPBE": -0.35, "range": "0.78 eV, 215% of their mean size (0.10 eV without RPBE)", "signs": "differ, but only by RPBE's"}, "rates": {"about": "By transition-state theory, at kT/h over the highest in free energy of the top and the two sides, with no tunnelling, diffusion or count of equivalent paths. Where two fragments meet, a constant is per site, and is to be multiplied by both coverages. The adsorbate's atoms vibrate harmonically on a rigid slab, with imaginary modes and those under 50 cm⁻¹ raised to that, which understates the entropy of what is loosely bound.", "°C": [200, 300, 400], "forward": {"rev-vdW-DF2_zero_point_change_to_the_top_eV": -0.02, "rev-vdW-DF2_prefactor_over_the_top_at_300_°C_per_s": "3.4e+12", "log10_rate_constant_per_s": {"rev-vdW-DF2": [-0.6, 1.7, 3.3], "r²SCAN+rVV10": [-3.0, -0.3, 1.6], "optB88-vdW": [-0.3, 1.9, 3.5], "RPBE": [-4.8, -1.7, 0.4], "range": [4.5, 3.6, 3.1], "range_without_RPBE": [2.7, 2.2, 1.9]}}, "backward": {"rev-vdW-DF2_zero_point_change_to_the_top_eV": -0.04, "rev-vdW-DF2_prefactor_over_the_top_at_300_°C_per_s": "2.0e+11", "log10_rate_constant_per_s": {"rev-vdW-DF2": [2.8, 4.3, 5.4], "r²SCAN+rVV10": [-0.5, 1.6, 3.0], "optB88-vdW": [2.1, 3.7, 4.8], "RPBE": [-9.6, -5.9, -3.3], "range": [12.4, 10.2, 8.7], "range_without_RPBE": [3.3, 2.7, 2.4]}}}, "in_rev-vdW-DF2": {"apart": {"MoOCl4*": "Mo to 3 Mo and 3 Si; Cl to 2 Mo (×2); Cl to 1 Si; O to 1 Si", "SiCl3*": "Cl to 1 Mo; Si to 1 Mo", "MoOCl3*": "Mo to 3 Mo and 3 Si; Cl to 2 Mo (×2); O to 1 Si", "SiCl4*": "no bond to the slab"}, "along_the_path": {"before": {"eV_against_the_top_on_the_structures_mesh": -0.01, "parting_Mo1–Cl3_Å": 2.75, "forming_Cl3–Si8_Å": 3.15, "bonded": "Mo to 2 Mo and 2 Si; Cl to 1 Mo; Cl to 2 Mo (×2); Cl to 1 Mo and 1 Si; O to 2 Si; Si to 1 Si"}, "top": {"eV_against_the_top_on_the_structures_mesh": 0.0, "parting_Mo1–Cl3_Å": 2.95, "forming_Cl3–Si8_Å": 2.94, "bonded": "Mo to 2 Mo and 3 Si; Cl to 1 Mo; Cl to 2 Mo (×2); Cl to 1 Mo and 1 Si; O to 2 Si; Si to 1 Si"}, "after": {"eV_against_the_top_on_the_structures_mesh": -0.06, "parting_Mo1–Cl3_Å": 3.41, "forming_Cl3–Si8_Å": 2.44, "bonded": "Mo to 2 Mo and 3 Si; Cl to 1 Mo (×2); Cl to 2 Mo (×2); O to 2 Si; Si to 1 Si"}}, "at_the_top": {"bonds_to_the_slab_Å": {"Mo1–Si(s)": [2.46, 2.82, 3.18], "Mo1–Mo(s)": [2.72, 3.38], "Cl2–Mo(s)": [2.56], "Cl3–Mo(s)": [2.5, 2.54], "Cl5–Mo(s)": [2.6], "Cl5–Si(s)": [2.72], "O6–Si(s)": [1.79, 1.81], "Si8–Si(s)": [2.46], "Cl9–Mo(s)": [2.58, 2.59]}, "own_bonds_Å": {"Mo1–Cl2": 2.42, "Mo1–Cl3": 2.95, "Mo1–Cl4": 2.35, "Mo1–Cl5": 2.5, "Mo1–O6": 2.15, "Cl7–Si8": 2.08, "Si8–Cl9": 2.31, "Si8–Cl10": 2.08}, "bader_charge_e": -2.76, "bader_charges_e": {"Mo1": 1.2, "Cl2": -0.49, "Cl3": -0.56, "Cl4": -0.49, "Cl5": -0.53, "O6": -1.51, "Cl7": -0.71, "Si8": 1.67, "Cl9": -0.63, "Cl10": -0.71}, "work_function_eV": {"clean": 4.94, "with_it": 5.33}, "d_band_centre_of_the_bonded_atoms_when_clean_eV": -0.33, "largest_move_of_a_slab_atom_Å": 0.2, "wavenumbers_cm-1": "50i 61 66 70 81 85 90 102 111 118 132 158 172 174 174 178 198 210 215 223 249 250 285 290 322 330 384 484 508 525", "structure_Å": "Mo1 0.00 0.00 1.08; Cl2 -2.17 -0.87 1.70; Cl3 2.90 0.49 1.14; Cl4 0.51 0.10 3.37; Cl5 0.36 -2.44 1.48; O6 -0.56 2.06 1.33; Cl7 4.50 3.26 2.79; Si8 5.46 1.90 1.55; Cl9 7.47 3.01 1.25; Cl10 6.09 0.36 2.80; Mo(s) -0.17 1.47 -1.96; Si(s) 1.01 -0.68 -1.06; Mo(s) -1.85 -0.60 -0.83; Si(s) 0.36 3.00 0.09; Si(s) -1.81 1.91 0.07; Mo(s) 3.81 -0.62 -0.96; Mo(s) 2.44 1.79 -0.95; Mo(s) -0.45 -3.02 -0.93; Si(s) 1.65 -4.30 -0.04; Si(s) 5.24 1.75 -0.90; Mo(s) 8.08 1.81 -0.97; Mo(s) 6.80 4.16 -0.96"}}, "notes": ["SiCl4* is taken as it lands from the gas, with no full bond from its Si to the slab. A form with one may be much lower, and may be the one in which it lands on another face.", "Whatever has over nine atoms other than H is in a wider cell than the rest. Each energy is taken against its own cell's clean slab."], "doubts": ["Some of these results are doubtful; see the notes after them."], "notes_on_the_results": {"doubts": ["MoOCl3* is 0.71 eV higher in rev-vdW-DF2 in the lowest pose found with no bond past the usual limit."]}, "run_times": ["a search for a fragment's poses with the learned potential PET-MAD (96 atoms): 1,936 s on 16 vCPUs (AMD EPYC).", "a search for a step's saddles with the learned potential PET-MAD (100 atoms): 6,696 s on 16 vCPUs (Intel Xeon).", "rev-vdW-DF2 search for a saddle and its ends in our DFT code, with the learned potential PET-MAD choosing the steps (100 atoms): 817 s on 16 vCPUs (Intel Xeon).", "rev-vdW-DF2 relaxation of a slab in our DFT code (90 atoms): 49 s on 16 vCPUs (AMD EPYC).", "rev-vdW-DF2 single point on a slab in our DFT code, with a search for lower electronic states, 3 runs (90 to 100 atoms): 34 to 1,049 s each on 16 vCPUs (Intel Xeon).", "r²SCAN+rVV10 single point on a slab in our DFT code, with a search for lower electronic states, 2 runs (90 to 100 atoms): 192 to 241 s each on 16 vCPUs (AMD EPYC).", "optB88-vdW single point on a slab in our DFT code, with a search for lower electronic states, 2 runs (90 to 100 atoms): 80 to 105 s each on 16 vCPUs (AMD EPYC, Intel Xeon).", "RPBE single point on a slab in our DFT code, with a search for lower electronic states, 2 runs (90 to 100 atoms): 73 to 139 s each on 16 vCPUs (Intel Xeon).", "searches for saddles and their ends with a learned potential, and not DFT (100 atoms): 35 s on one shared H100.", "rev-vdW-DF2 force constants of an adsorbate by finite differences in our DFT code, 2 runs (100 atoms): 597 to 700 s each on 16 vCPUs (AMD EPYC, Intel Xeon)."]}